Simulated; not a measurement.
{"formula": "Ca2Hf7O16", "space_group": "R-3", "property": "barrier to an ion's migration", "of": {"ion": "Ca", "charge": 2, "mechanism": "interstitial", "path": "the easiest"}, "method": {"name": "HSE06 in a supercell, on paths from nudged elastic bands in the learned potential PET-MAD", "program": "The DFT code, with UPET 0.3.1 and ASE 3.30 for the paths", "known_error": "In our tests on 21 barriers of charged defects in insulators, nearly all of them vacancies, HSE06 missed the measured one by 0.16 eV on average and was too low in 17, where r²SCAN missed by 0.13 eV."}, "notes": ["The barrier is the least energy, above the lowest form of one isolated interstitial, at which the hops that were found join into an endless path. The energy to make the interstitial, its binding to other defects, and zero-point motion are left out.", "The potential's own figures, the hops' lengths and the size corrections come from structures that the learned potential PET-MAD relaxed and DFT didn't. The potential was trained on r²SCAN, and has no notion of charge.", "Each energy has its own size correction, for the strain between the defect and its periodic copies, which the potential finds in a cell of 200 atoms.", "HSE06 samples the supercell's whole zone with one special k-point.", "The search follows a limited number of forms and hops, and can miss a lower path.", "Fixed settings of the search for hops, unless a run says otherwise: BFGS relaxes the defect's forms to 0.015 eV/Å or for 150 steps, whichever comes first. Each hop is first relaxed halfway along, in up to 5 of the roomiest ways past the atoms in between. Only hops that may bear on a barrier, and a few more, get a band, by one of those ways. Another way gets one only if its middle lies below that band's top, so a lower way can be missed. A band starts with 5 to 9 images between its ends, and has springs of 1 eV/Å² and the improved tangent. FIRE moves it to 0.3 eV/Å or for 25 steps, and then, with its top image climbing and looser limits for the others, to 0.04 eV/Å or for 80 steps. A band that passes a resting place is split there. A top image that hasn't settled is then moved on its own, by BFGS. A hop is given up if its ends relax to other places, if over 0.12 eV/Å is left on its top image, or if an atom jumps over 2.2 Å between images. In a larger cell BFGS relaxes each form and saddle to 0.01 eV/Å or for 110 steps, with a saddle kept from moving along its band. Any band still running 120 minutes into the search is stopped, and so is any relaxation at 180 minutes.", "Fixed settings of DFT's correction of a hop: it takes up to 10 quasi-Newton steps, which start from the potential's force constants and move no atom over 0.2 Å. They end once the next is predicted to change the energy by under 0.02 eV, or 0.06 after the last that is allowed, and that change is added. A saddle whose first forces reach 0.15 eV/Å (rms) is also tested by a step off it, if any step is left. HSE06 takes its own such steps after the semilocal functional's, from that one's geometry and force constants wherever it has settled the cell.", "The values leave out spin–orbit coupling.", "The remaining notes are on the crystal's structure and ground state.", "The gap in r²SCAN is typically 20 to 30% too narrow, by our tests."], "caution": "Some of these results are doubtful; see the notes after them.", "structure": {"cell": {"a": 6.327, "c": 26.355}, "sites": [["Ca", "6c", 0, 0, 0.3333], ["Hf", "3a", 0, 0, 0], ["Hf", "18f", 0.0016, 0.3725, 0.8859], ["O", "6c", 0, 0, 0.238], ["O", "6c", 0, 0, 0.4263], ["O", "18f", 0.0076, 0.2882, 0.9596], ["O", "18f", 0.0135, 0.2876, 0.1361]], "relaxed_in": "r²SCAN", "starting_structure": "a calculated one from the Materials Project"}, "values": {"barrier_eV": 1.52, "path_crosses_the_crystal": "in the ab plane", "hops_calculated_in_DFT": [{"between": "two like interstitial sites", "length_Å": 2.66, "saddle_above_the_lowest_form_eV": 1.52}, {"between": "two like interstitial sites", "atoms_move_by_Å": [2.23, 2.23], "saddle_above_the_lowest_form_eV": 1.54}], "neighbours_of_the_moving_ion": {"at_the_limiting_saddle": "2 O at 2.14 to 2.24 Å, 5 more O at 2.55 to 2.83 Å and 3 Hf at 3.00 to 3.49 Å", "nearest_other_atom_there": "Ca at 2.57 Å", "nearest_O_there_had_they_not_moved": "1.34 to 2.13 Å"}, "size_correction_in_the_barrier_eV": 0.04, "by_the_learned_potential_alone": {"barrier_eV": 1.39, "energies_along_the_limiting_hop_without_size_correction_eV": [0.0, 0.29, 0.96, 1.35, 1.01, 0.38, 0.03], "limiting_hop_bows_by_Å": 0.3}}, "ground_state": {"method": "r²SCAN", "program": "dft", "energy_above_hull_meV_per_atom": 3, "magnetic_order": "none"}, "notes_on_the_results": {"notes": ["The supercell has 100 atoms and repeats every 11.4 Å, with the crystal's lattice held. The interstitial is made by adding Ca²⁺, against a uniform background charge, so no polaron goes with it. The lattice is r²SCAN's, and HSE06's own could give another barrier. The potential has no notion of charge, so its own energies may be those of another charge.", "As the potential relaxes it, without DFT, the interstitial is at (0.03, 0.33, 0.37), with 6 O at 2.16 to 2.42 Å, 1 more O at 2.54 Å and 4 Hf at 2.76 to 3.14 Å.", "The path also needs 1 other kind of hop, with a lower saddle, which this calculation left to the potential.", "For comparison, r²SCAN by the DFT code puts the limiting saddle 1.47 eV above the same form of the interstitial, with the same correction for the cell's size, where HSE06 has 1.52.", "On the interstitial and the saddle as r²SCAN had relaxed them, HSE06 found forces of 0.06 and 0.06 eV/Å (rms), for which the change from relaxing, under 0.02 eV, was only estimated.", "Of 10 candidate hops, the potential has a finished band for 8. With no correction for the cell's size, it has the limiting hop's top at 1.35 eV. The lowest hops that this calculation left to the potential are one in which 2 atoms move together, by 2.28 and 2.23 Å, with its top at 0.83 eV; another in which 2 atoms move together, by 2.28 and 2.23 Å, at 2.16 eV; one of 4.05 Å along ⟨1 −1 0⟩, at 2.66 eV. Those with no finished band include one in which 2 atoms move, by 2.28 and 2.28 Å, whose roughly relaxed middle lies at 1.73 eV.", "In the supercell the potential has 1.35 eV for the saddle that limits its own easiest path, and on the same structures, with no atom moved, a second potential, PET-OMat, has 1.40 eV."]}, "run_times": {"this_property": ["HSE06 single point, 4 runs: from 17 s (25 atoms, 2×2×2 k-mesh) to 1.8 min (101 atoms, 1 k-point, charged cell) on 16 vCPUs (AMD EPYC), summing to 5.6 min.", "r²SCAN single point, 7 runs: from 10 s (25 atoms, 2×2×2 k-mesh) to 65 s (101 atoms, 1 k-point, charged cell) on 4 vCPUs (AMD EPYC), summing to 5.8 min.", "The learned potential PET-MAD, relaxations and nudged elastic bands for an interstitial's hops, then single points of the smaller cell in PET-OMat (101 atoms, at least 8 paths, minima and saddles relaxed again with 201 atoms): 2.0 h on 16 vCPUs (AMD EPYC).", "The learned potential PET-MAD, finite-difference Hessian to precondition DFT's steps, 3 runs (101 atoms): 79 s to 2.3 min each on 4 vCPUs, summing to 5.8 min.", "Together these used 35 vCPU-hours."]}}